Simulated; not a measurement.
{"formula": "MoTe2", "space_group": "P6_3/mmc", "property": "point defect", "of": {"defect": "interstitial Te"}, "method": {"name": "r²SCAN+rVV10 supercell at one k-point, searched from several starting structures in PBEsol, corrected for its size, and set against HSE06's band edges, with the energies of the states that are stable or nearly so from a larger supercell of 114 atoms", "program": "VASP 6.6.1, with our DFT code for the band edges and the permittivity, and pydefect 0.10.1 for the correction", "known_error": "This sort of defect wasn't checked systematically, but donors' levels deeper than 0.1 eV were 0.4 eV from measured ones on average, and anion vacancies' 0.6 eV; formation energies were 0.5 eV off for Schottky and Frenkel pairs, nearly all in halides, and a like calculation of neutral oxygen vacancies was 0.8 eV off; those tests had no larger supercell."}, "notes": ["Charges from 0 to −2 were calculated, in a supercell of 54 atoms whose images lie 10.6 Å apart. There, at one mean-value k-point, away from Γ, VASP relaxed twelve defect structures with PBEsol, and then, with r²SCAN+rVV10, the best at each charge that the defect held. A relaxation stops, often at its first step in the second functional, once it is predicted to gain under 4 meV more in the first or 8 meV in the second, and that gain is counted. One that runs out of steps may have up to 50 meV left. The size correction (after Kumagai and Oba) uses a static permittivity of 9 to 20 by axis.", "Only the nearest neighbours are listed, so longer bonds may be left out.", "The remaining notes are on the crystal's structure and ground state.", "Without spin–orbit coupling, a narrow gap in r²SCAN+rVV10 of a compound of Sb, Te, Hg or Tl can be too wide as well as too narrow."], "structure": {"cell": {"a": 3.542, "c": 14.18}, "sites": [["Mo", "2c", "1/3", "2/3", 0.25], ["Te", "4f", "1/3", "2/3", 0.6234]], "relaxed_in": "r²SCAN+rVV10", "starting_structure": "a measured one from the Crystallography Open Database"}, "values": {"host_band_gap_eV": 1.19, "stable_charges": [0], "further_charges_may_be_stable": true, "transition_levels": [], "formation_energy_with_fermi_level_at_valence_band_top_eV": {"0": 4.03, "-1": 5.37, "-2": 6.46}, "formation_energy_with_fermi_level_in_mid_gap_eV": 4.03, "growth_for_these_energies": {"favours_the_defect": "most", "chemical_potentials_from_elements_at_0_K_eV": {"Te": 0.0}, "in_equilibrium_with": ["elemental Te"]}, "opposite_growth": {"chemical_potentials_from_elements_at_0_K_eV": {"Te": -0.36}, "in_equilibrium_with": ["solid Mo₃Te₄ from the Materials Project"], "adds_to_formation_energy_eV": 0.36}}, "ground_state": {"method": "r²SCAN+rVV10", "program": "our DFT code", "energy_above_hull_meV_per_atom": 0, "magnetic_order": "none"}, "notes_on_the_results": {"notes": ["Aligned by the mean electrostatic potential, HSE06's valence-band top lies 0.22 eV below r²SCAN+rVV10's, and its conduction-band bottom 0.11 eV above r²SCAN+rVV10's, whose gap is 0.86 eV with the supercell's settings. These values leave out spin–orbit coupling, which narrows the ground state's gap by 0.02 eV. Unless it is said below, a deep level stays put while those edges move, so its depth changes by that edge's shift.", "With r²SCAN+rVV10, VASP also relaxed the states that are stable or nearly so in a larger supercell, of 114 atoms whose images lie 15.4 Å apart, and corrected them likewise. That changed their energies by 0.00 eV at 0, +0.10 eV at −1 and +0.17 eV at −2. The results include those changes, while the structures and any other state's energy are the first cell's. Counting from the valence-band top, the first cell alone gave (0/−2) at 1.13 eV.", "The defect is neutral at every Fermi level, with no level in the gap. No negative state was found to be stable in the gap (though the crossing (0/−2) lies only 0.03 eV inside the conduction band).", "At a charge of 0, it has 2 Te at 2.67 Å, and 2 Te atoms have moved 0.7 Å away from it.", "At a charge of −2 it or the atoms near it can rearrange, but the best such structure that was found misses being stable by 0.06 eV where it comes nearest: it has 6 Te at 2.96 Å.", "At a charge of 0 at least one starting structure didn't settle, or rearranged the whole cell, and is left out. No run was made at a positive charge, since the search stops where PBEsol shows no level of the defect's own for more holes, so such a state isn't ruled out. Not every starting structure settled in the search for a distortion that traps a hole at a charge of −2, so a lower state at a charge of −1 may have been missed."]}, "run_times": {"this_property": ["Our DFT code, r²SCAN single point, 2 runs (6 atoms): 9 s (363 k-points) and 11 s (98 k-points) on 4 vCPUs.", "Our DFT code, r²SCAN single point with band energies, 3 runs (6 atoms): from 5 s (243 k-points, bands at 14 k-points) to 10 s (243 k-points, bands at 91 k-points) on 4 vCPUs, summing to 21 s.", "Our DFT code, HSE06 single point with band energies (6 atoms, 128 k-points, bands at 3 k-points): 39 s on 16 vCPUs (AMD EPYC).", "Our DFT code, HSE06 single point (6 atoms, 128 k-points): 21 s on 16 vCPUs (AMD EPYC).", "Our DFT code, r²SCAN DFPT Γ-point phonons, permittivity and Born charges with their ground state (6 atoms, 243 k-points, 243-point k-mesh for the density and further k-points of its own for the field's response): 24 s on 16 vCPUs (AMD EPYC).", "pydefect, finite-size charge corrections, 9 runs: 2 s each on 4 vCPUs, summing to 18 s.", "Its runs, timed or not, include those on the perfect crystal, and any on an element, but not those behind its hull of competing phases."]}}